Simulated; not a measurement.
{"material": "amorphous Ge₅₅Si₄₅ oxide", "family": "optical oxide films and glasses", "design": {"base": "Si", "second": "Ge", "second_percent": 55, "third": null, "third_percent": 0, "fourth": null, "fourth_percent": 0}, "nominal_atomic_percent": {"Ge": 18.33, "O": 66.67, "Si": 15.0}, "method": "One cell of this glass, which learned potentials quenched from the melt and DFT then relaxed. One cell's values scatter about the glass's. Springs kept the hot anions from pairing. So fast a quench leaves more disorder than a real glass has, and the composition may really crystallise or unmix. VASP then calculated the cells in r²SCAN+rVV10 at one k-point, without spin. A cell counts as relaxed if no force is over 0.15 eV/Å. A learned potential proposes how the ions follow a strain or a field, and directions in which it slides are pinned. That can leave one cell's modulus a fifth too high. The moduli are Voigt's averages, an upper bound. Neighbours are counted within 1.32 times the cation's usual distance to its three nearest anions, and their means are over the cations. The mean bond length averages each kind of bond's median. The formation energy is from the elements' crystals and molecules, whose runs had their own cutoff and k-meshes, with no correction. The electrons' responses are plain r²SCAN's. The spectrum is of independent electrons on a finer mesh, with the empty bands raised by HSE06's shift. Tauc's line is fitted where α is 30,000 to 200,000 per cm, and no gap is given where it ends well below the cells' lowest transitions. The index is at 633 nm, from ε∞ in a finite field, with that spectrum's dispersion.", "check_against_measurements": {"summary": "Against measurements on dense films and bulk glasses of oxides and oxynitrides, this method's mean error, and its root-mean-square error in a change, were: density 1% low and 5% (45 cases); Young's modulus 18% low and 21% (29 cases); index 1% high and 3% (34 cases); dielectric constant κ 3% low and 37% (76 cases); Tauc gap 13% low and 23% (31 cases, and 1 with no value). Over amorphous materials of all sorts, they were 1% high and 2% for 50 bond lengths, and 1% high and 13% for 53 coordination numbers. No formation energy or thermal conductivity was compared.", "properties": {"density": {"bar": "met", "least_change_taken_as_resolved": "12%"}, "Young's modulus": {"bar": "missed, with an error in a change of 21% (23% among films), against a bar of 11% and 64% for predicting no change", "least_change_taken_as_resolved": "26%"}, "refractive index": {"bar": "missed, with an error in a change of 4.1% among films, against a bar of 3.5% and 19% for predicting no change", "least_change_taken_as_resolved": "7%"}, "dielectric constant κ": {"bar": "missed, with an error in a change of 37% (45% among films), against a bar of 15% and 90% for predicting no change", "least_change_taken_as_resolved": "57%"}, "Tauc gap": {"bar": "missed, with an error in a change of 23%, against a bar of 9% and 39% for predicting no change", "least_change_taken_as_resolved": "26%"}, "mean bond length": {"bar": "missed, with an error in a change of 2.7% among films, against a bar of 2% and 22% for predicting no change", "least_change_taken_as_resolved": "4%"}, "mean coordination number": {"bar": "missed, with an error in a change of 13% (15% among films), against a bar of 10% and 69% for predicting no change", "least_change_taken_as_resolved": "17%"}}}, "atoms_in_the_cell": {"Ge": 18, "O": 66, "Si": 15}, "density_g_per_cm3": 3.118, "youngs_modulus_gpa": 59.015, "mean_coordination": 4.03, "mean_bond_length_angstrom": 1.691, "formation_energy_ev_per_atom": -2.287, "bulk_modulus_gpa": 28.744, "shear_modulus_gpa": 25.486, "failures": [], "structure_from_the_learned_potential": {"cubic_cell_side_angstrom": 11.516, "positions_angstrom": {"Ge": [[5.877, 7.551, 11.357], [7.902, 5.905, 7.992], [5.069, 1.749, 7.288], [9.051, 8.074, 6.208], [9.851, 3.799, 6.862], [7.062, 0.18, 1.874], [0.911, 0.227, 9.933], [5.095, 10.552, 8.839], [4.534, 4.722, 3.605], [2.168, 6.521, 6.83], [0.539, 2.095, 5.313], [1.219, 4.196, 10.805], [6.153, 6.958, 5.11], [5.435, 1.637, 4.175], [2.551, 2.443, 8.609], [2.697, 11.504, 4.735], [7.752, 8.991, 9.153], [3.652, 7.651, 9.194]], "O": [[3.782, 2.363, 9.845], [6.887, 4.544, 8.3], [3.619, 2.766, 7.253], [3.556, 6.478, 7.88], [11.195, 1.247, 10.612], [5.109, 8.218, 5.687], [4.296, 0.33, 4.13], [5.333, 5.429, 5.023], [1.856, 5.007, 6.035], [2.113, 11.468, 11.141], [3.979, 1.503, 0.702], [7.552, 7.176, 9.071], [2.871, 5.239, 3.535], [9.739, 4.481, 5.24], [10.772, 10.397, 2.884], [6.664, 8.909, 10.653], [5.41, 5.244, 2.225], [1.411, 3.667, 9.124], [8.899, 8.581, 2.084], [6.122, 10.281, 2.279], [8.706, 8.83, 4.691], [11.023, 1.072, 4.349], [5.031, 8.101, 1.262], [0.293, 5.728, 4.028], [3.738, 10.448, 1.299], [0.065, 1.187, 1.741], [2.998, 10.034, 5.614], [9.318, 6.451, 3.536], [4.188, 9.116, 8.47], [0.106, 10.292, 9.489], [0.785, 5.836, 10.553], [8.655, 2.723, 7.545], [10.672, 9.669, 0.426], [4.699, 11.122, 10.442], [0.816, 6.783, 7.928], [5.227, 3.83, 11.501], [7.464, 3.784, 1.156], [5.953, 1.971, 5.804], [11.511, 3.519, 0.315], [8.975, 8.914, 7.65], [2.083, 7.999, 9.876], [6.864, 1.255, 3.262], [10.926, 7.878, 9.928], [1.196, 3.278, 4.211], [6.888, 7.388, 3.584], [11.29, 2.795, 6.74], [9.545, 5.262, 7.87], [9.032, 9.765, 10.036], [6.898, 1.249, 0.481], [8.672, 11.126, 1.596], [9.371, 2.142, 0.76], [1.645, 11.34, 3.357], [2.553, 7.541, 5.433], [10.392, 7.014, 5.854], [3.986, 8.916, 3.449], [6.747, 10.228, 8.381], [1.663, 0.939, 8.531], [4.642, 6.84, 10.336], [7.571, 6.765, 6.312], [6.272, 2.014, 8.511], [1.907, 1.116, 5.815], [2.667, 3.859, 0.211], [4.489, 0.146, 7.619], [6.781, 6.106, 0.234], [4.511, 2.998, 3.604], [7.996, 2.934, 10.179]], "Si": [[9.739, 9.934, 1.72], [10.941, 2.008, 0.501], [8.455, 7.819, 3.413], [4.727, 9.449, 2.085], [3.925, 2.895, 11.362], [3.649, 0.004, 0.1], [3.657, 8.68, 5.028], [10.557, 9.405, 10.337], [6.199, 4.754, 0.904], [7.908, 2.518, 0.239], [1.586, 4.829, 4.433], [7.486, 3.044, 8.653], [0.106, 0.247, 3.06], [0.769, 7.1, 9.542], [10.334, 5.893, 4.656]]}}, "structure_relaxed_by_dft": {"cubic_cell_side_angstrom": 11.404, "positions_angstrom": {"Ge": [[5.857, 7.532, 11.22], [7.87, 5.875, 7.945], [5.018, 1.823, 7.247], [8.955, 8.027, 6.089], [9.782, 3.752, 6.83], [7.065, 0.145, 1.897], [0.903, 0.261, 9.818], [4.963, 10.486, 8.725], [4.471, 4.624, 3.523], [2.097, 6.399, 6.737], [0.532, 2.021, 5.263], [1.193, 4.185, 10.743], [6.074, 6.838, 5.06], [5.458, 1.607, 4.173], [2.48, 2.494, 8.472], [2.738, 11.363, 4.76], [7.681, 8.993, 9.025], [3.569, 7.554, 9.095]], "O": [[3.695, 2.354, 9.722], [6.837, 4.526, 8.267], [3.591, 2.88, 7.163], [3.496, 6.375, 7.778], [11.033, 1.212, 10.533], [5.037, 8.08, 5.686], [4.356, 0.264, 4.181], [5.281, 5.294, 4.956], [1.749, 4.89, 5.937], [2.099, 0.03, 11.044], [3.96, 1.602, 0.703], [7.539, 7.169, 9.002], [2.811, 5.133, 3.461], [9.633, 4.405, 5.199], [10.729, 10.108, 2.892], [6.637, 8.917, 10.559], [5.27, 5.216, 2.125], [1.333, 3.69, 9.041], [8.783, 8.426, 1.964], [6.129, 10.128, 2.29], [8.562, 8.745, 4.561], [10.92, 0.903, 4.382], [4.918, 8.055, 1.191], [0.243, 5.649, 3.897], [3.747, 10.455, 1.339], [0.074, 1.02, 1.767], [2.968, 9.892, 5.653], [9.129, 6.326, 3.471], [3.948, 9.101, 8.42], [0.175, 10.18, 9.349], [0.508, 5.737, 10.478], [8.59, 2.685, 7.528], [10.606, 9.555, 0.377], [4.678, 11.083, 10.343], [0.754, 6.674, 7.837], [5.279, 3.838, 11.26], [7.398, 3.773, 1.229], [5.942, 2.063, 5.785], [0.15, 3.383, 0.466], [8.878, 8.917, 7.504], [2.014, 7.774, 9.864], [6.907, 1.2, 3.303], [10.712, 7.822, 9.738], [1.095, 3.183, 4.087], [6.729, 7.299, 3.499], [11.213, 2.736, 6.702], [9.515, 5.227, 7.831], [8.957, 9.841, 9.861], [6.864, 1.226, 0.518], [8.682, 11.005, 1.63], [9.315, 2.155, 0.875], [1.691, 11.137, 3.386], [2.478, 7.417, 5.34], [10.294, 6.963, 5.731], [3.951, 8.828, 3.438], [6.588, 10.113, 8.202], [1.601, 0.982, 8.396], [4.689, 6.785, 10.146], [7.505, 6.683, 6.241], [6.2, 2.008, 8.509], [1.979, 1.164, 5.771], [2.737, 4.016, 0.145], [4.378, 0.225, 7.516], [6.791, 6.114, 0.253], [4.504, 2.899, 3.49], [7.975, 2.941, 10.15]], "Si": [[9.691, 9.758, 1.691], [10.866, 1.922, 0.579], [8.298, 7.707, 3.306], [4.687, 9.375, 2.08], [3.93, 2.962, 11.198], [3.637, 0.097, 0.116], [3.603, 8.556, 5.005], [10.449, 9.356, 10.173], [6.169, 4.754, 0.868], [7.863, 2.51, 0.313], [1.508, 4.728, 4.325], [7.43, 3.026, 8.636], [0.139, 0.094, 3.09], [0.654, 6.982, 9.446], [10.191, 5.808, 4.566]]}}, "run_times": ["melt and quench on the learned potential PET-MAD-S 1.6 (with VASP's single points, to correct its pressure), 6 runs (99 to 102 atoms): 5,600 to 10,255 s each on 4 vCPUs (AMD EPYC).", "r²SCAN+rVV10 relaxation in VASP, 6 runs (99 to 102 atoms): 1,015 to 1,703 s each on 16 vCPUs (AMD EPYC).", "r²SCAN response to a field in VASP, 4 runs (99 to 102 atoms): 1,238 to 4,645 s each on 16 vCPUs (AMD EPYC, Intel Xeon).", "r²SCAN+rVV10 force constants in VASP, 4 runs (99 to 102 atoms): 1,133 to 1,757 s each on 16 vCPUs (AMD EPYC, Intel Xeon).", "r²SCAN+rVV10 elastic constants in VASP, 6 runs (99 to 102 atoms): 2,015 to 5,073 s each on 16 vCPUs (AMD EPYC, Intel Xeon).", "HSE06 levels in VASP, 4 runs (99 to 102 atoms): 249 to 326 s each on 16 vCPUs (AMD EPYC).", "r²SCAN optical spectrum in VASP, 4 runs (99 to 102 atoms): 553 to 929 s each on 16 vCPUs (AMD EPYC, Intel Xeon).", "r²SCAN response to a field in VASP (again, by damped steps, as the Born charges had missed their sum rule) (99 atoms): 3,111 s on 16 vCPUs (AMD EPYC)."]}